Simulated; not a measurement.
{"formula": "Tm2Te4O11", "space_group": "C2/c", "property": "refractive index and optical absorption", "method": {"name": "r²SCAN by independent particles, moved to HSE06's gap, without excitons, local fields, phonons or spin–orbit coupling", "program": "our DFT code", "known_error": "We have no test with 4f electrons held in the core, and in our tests on 54 other crystals with direct gaps over 1.2 eV, it missed the refractive index measured below the gap by 3% on average."}, "notes": ["Local fields, which are strong in a molecule or a molecular ion, would lower the index most along its bonds, and can halve the birefringence. If p, d or f levels of Te form a band edge, spin–orbit coupling mixes them, which can brighten a weak or forbidden transition, though not one that parity forbids. The 4f electrons of Tm are held in the core, so every transition from or to them is missing, and the real crystal can absorb light below these onsets.", "Coordinates of k are in the reciprocal axes of the conventional cell.", "The remaining notes are on the crystal's structure and ground state.", "Tm is calculated as trivalent, with its 4f electrons held in the core, so their moment and levels are left out. Its PAW file is pslibrary's, regenerated with an added f projector that was set by agreement with VASP.", "Tm's empty 4f level may really lie below the conduction band, and narrow the gap.", "The gap in r²SCAN is usually too narrow, unless a real 4f level lies inside it.", "The ground state's values with spin–orbit coupling are our DFT code's without it, plus the changes that VASP finds in r²SCAN, since our DFT code can't add it with our PAW files that hold 4f electrons in the core."], "values": {"refractive_index_at_long_wavelengths": 2.09, "electronic_permittivity": 4.38, "refractive_index_at_589_nm": 2.15, "refractive_index_at_589_nm_by_polarisation": {"at 46° from c": 2.01, "along b": 2.16, "at 30° from a": 2.27}, "birefringence_at_long_wavelengths": 0.238, "birefringence_at_589_nm": 0.265, "abbe_number": 27, "onset_of_direct_absorption_at_1_per_μm_eV": 4.71, "onset_above_band_gap_eV": 0.09, "onset_of_direct_absorption_at_10_per_μm_eV": 4.83, "direct_absorption_at_589_nm_per_μm": 0, "efficiency_of_an_ideal_solar_cell_0.5_μm_thick_by_direct_absorption_percent": 0.0}, "structure": {"cell": {"a": 12.281, "b": 5.074, "c": 16.025, "beta": 105.75}, "sites": [["Tm", "8f", 0.1188, 0.2491, 0.0361], ["Te", "8f", 0.1217, 0.2193, 0.6974], ["Te", "8f", 0.1278, 0.2187, 0.3751], ["O", "4e", 0, 0.6511, 0.25], ["O", "8f", 0.0234, 0.0777, 0.5937], ["O", "8f", 0.0698, 0.3944, 0.4563], ["O", "8f", 0.1467, 0.4419, 0.1653], ["O", "8f", 0.208, 0.0479, 0.9477], ["O", "8f", 0.246, 0.0618, 0.6254]], "relaxed_in": "r²SCAN", "starting_structure": "a measured one from the Crystallography Open Database"}, "ground_state": {"method": "r²SCAN", "program": "our DFT code", "energy_above_hull_meV_per_atom": 0, "magnetic_order_without_4f_moments": "none"}, "notes_on_the_results": {"notes": ["Every transition is moved up by 0.80 eV, which makes the least direct gap 4.70 eV, as in HSE06. The band gap in HSE06 is 4.62 eV, and without phonons nothing is absorbed between the two.", "The transition across r²SCAN's least direct gap, at a point near k = (1, 0.4, 0), is weak: its Kane energy 2|p|²/m is 0.29 eV, as a mean over polarisations. The first transition at that point whose mean Kane energy is 1 eV or more lies 0.68 eV higher.", "The polarisations' onsets lie close together: their spread, from where one reaches 1 per μm to where all do, is 0.05 eV.", "Up to 12 eV, the mean ε₂, smoothed by 0.1 eV, has a peak of 5.6 at 7.5 eV.", "The onsets share the error of HSE06's gap. In our tests on crystals other than halides to which it gave 4 to 6 eV, HSE06 missed 14 measured band gaps by 0.4 eV on average, nearly always too narrow, and 28 edges of absorption by as much, either way."]}, "run_times": {"this_property": ["Our DFT code, HSE06 single point with band energies (34 atoms, 15 k-points, bands at 12 k-points): 9.4 min on 16 vCPUs (AMD EPYC).", "Our DFT code, r²SCAN single point with independent-particle optics (34 atoms, 36 k-points, 18-point k-mesh for the optics, 275 bands, k·p interpolation between the k-points): 29 s on 16 vCPUs (AMD EPYC).", "Our DFT code, r²SCAN single point with independent-particle optics (34 atoms, 36 k-points, 1 k-point for the optics, 79 empty bands): 23 s on 16 vCPUs (AMD EPYC).", "Together these used 2.7 vCPU-hours."]}}